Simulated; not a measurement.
{"formula": "C12H8MoN2O4Zn", "space_group": "P2_1/m", "property": "relaxed structure and formation energy", "method": {"name": "r²SCAN+rVV10", "program": "dft", "known_error": "On molecular and organic crystals with hydrogen in our tests, none with a Hubbard U, it put 14 formation energies 0.1 eV per atom below their measured enthalpies, and made volumes 5% too small, on average. Its competing phases and elements may have used any of our builds. Put on one zero, their energies agreed within 0.13 meV per atom in nine of ten, but about one magnetic run in fifty ended in another state."}, "notes": ["The hull is built from a list of measured and predicted phases of these elements, in the same method. Most of those were relaxed by a learned potential and then loosely by DFT, which in a few left the potential's cell as it was.", "In our tests the cohesive energies of 22 transition metals missed by 0.4 eV per atom on average, and a compound carries its elements' errors in proportion.", "The formation energy leaves out zero-point energy, which matters with so much hydrogen.", "An organic compound can lie far above the hull and still keep, since its bonds change only over high barriers.", "The groups are judged by their atoms' distances, and leave out bonds to metals.", "A label such as N1 counts that element's sites, in the structure's order.", "Our list of phases has no other structure of this formula, so none was compared.", "The gap in r²SCAN+rVV10 is typically 20 to 30% too narrow, by our tests."], "caution": "Some of these results are doubtful; see the notes after them.", "values": {"formation_energy_eV_per_atom": -0.413, "energy_above_hull_meV_per_atom": 165, "cohesive_energy_eV_per_atom": 5.41, "band_gap_eV": 2.81, "gap_is_direct": false, "least_direct_gap_eV": 2.9, "density_g_per_cm3": 2.36, "volume_Å3_per_atom": 10.21, "magnetic_order": "none", "covalent_groups_of_non_metals_per_formula_unit": {"C12H8N2": 1}, "dimensions_of_bonding": 1, "is_polar": false, "nearest_neighbours_Å": {"H–C": 1.08, "N–C": 1.32, "C–C": 1.36, "Mo–O": 1.73, "Zn–O": 1.98}, "neighbours": {"N1 and N2": "2 C at 1.32 to 1.35 Å (119° apart) and 1 Zn at 2.10 to 2.13 Å", "H1, H2, H3, H4, H5, H6, H7 and H8": "1 C at 1.08 to 1.09 Å", "Zn": "3 O (2 at 1.98 and 1 at 2.00 Å) and 2 N at 2.10 and 2.13 Å [ZnO₃N₂ trigonal bipyramid]", "Mo": "4 O (1 at 1.73, 1 at 1.77 and 2 at 1.79 Å) [MoO₄ tetrahedron]", "C1 and C3": "1 H at 1.09 Å, 1 N at 1.32 to 1.33 Å and 1 C at 1.40 Å (N–C–C 122°)", "C2, C4, C5, C6, C9 and C10": "1 H at 1.08 to 1.09 Å and 2 C at 1.36 to 1.43 Å (C–C–C 119 to 121°)", "C7 and C8": "3 C at 1.41 to 1.43 Å", "C11 and C12": "1 N at 1.35 Å and 2 C at 1.41 to 1.43 Å", "O1": "1 Mo at 1.73 Å", "O2 and O3": "1 Mo at 1.77 to 1.79 Å and 1 Zn at 1.98 to 2.00 Å (Mo–O–Zn 156 to 179°)"}, "shortest_distances_of_other_pairs_Å": {"Zn–Mo": 3.69}, "lowest_mixture_of_other_formulas": [{"formula": "C", "share_of_atoms": 0.42}, {"formula": "(NH4)2MoO4", "space_group": "P2_1/c", "share_of_atoms": 0.268, "formation_energy_eV_per_atom": -1.036, "structure_is_from": "the Materials Project"}, {"formula": "NH3", "space_group": "P2_13", "share_of_atoms": 0.143, "formation_energy_eV_per_atom": -0.365, "structure_is_from": "the Materials Project"}, {"formula": "Zn2Mo3O8", "space_group": "P6_3mc", "share_of_atoms": 0.077, "formation_energy_eV_per_atom": -2.039, "structure_is_from": "OQMD"}, {"formula": "ZnO", "space_group": "P6_3mc", "share_of_atoms": 0.048, "formation_energy_eV_per_atom": -1.665, "structure_is_from": "the Materials Project"}, {"formula": "CH4", "space_group": "I-43m", "share_of_atoms": 0.045, "formation_energy_eV_per_atom": -0.258, "structure_is_from": "the Materials Project"}], "energy_above_that_mixture_meV_per_atom": 165}, "structure": {"cell": {"a": 8.681, "b": 6.336, "c": 10.572, "beta": 100.53}, "sites": [["N", "2e", 0.0669, 0.25, 0.3811], ["N", "2e", 0.1422, 0.25, 0.1461], ["H", "2e", 0.1325, 0.25, 0.5777], ["H", "2e", 0.1169, 0.25, 0.8273], ["H", "2e", 0.3079, 0.25, 0.0292], ["H", "2e", 0.5497, 0.25, 0.1894], ["H", "2e", 0.6183, 0.25, 0.9729], ["H", "2e", 0.6356, 0.25, 0.4299], ["H", "2e", 0.8272, 0.25, 0.8361], ["H", "2e", 0.8562, 0.25, 0.6173], ["Zn", "2e", 0.2896, 0.25, 0.3306], ["Mo", "2e", 0.4952, 0.25, 0.6768], ["C", "2e", 0.0331, 0.25, 0.4985], ["C", "2e", 0.0733, 0.25, 0.917], ["C", "2e", 0.1835, 0.25, 0.0318], ["C", "2e", 0.671, 0.25, 0.1774], ["C", "2e", 0.7093, 0.25, 0.0584], ["C", "2e", 0.7565, 0.25, 0.4161], ["C", "2e", 0.7893, 0.25, 0.2906], ["C", "2e", 0.8692, 0.25, 0.0431], ["C", "2e", 0.8787, 0.25, 0.5197], ["C", "2e", 0.9163, 0.25, 0.9226], ["C", "2e", 0.9485, 0.25, 0.2784], ["C", "2e", 0.9888, 0.25, 0.1529], ["O", "2e", 0.3568, 0.25, 0.775], ["O", "2e", 0.3972, 0.25, 0.5148], ["O", "4f", 0.3847, 0.5201, 0.2908]], "relaxed_in": "r²SCAN+rVV10", "before_relaxation": {"source": "a measured one from the Crystallography Open Database", "space_group": "P2_1/m", "cell": {"a": 8.771, "b": 6.417, "c": 10.652, "beta": 100.7}, "sites": [["N", "2e", 0.0738, 0.25, 0.3761], ["N", "2e", 0.1487, 0.25, 0.1422], ["H", "2e", 0.1111, 0.25, 0.5501], ["H", "2e", 0.116, 0.25, 0.8247], ["H", "2e", 0.2851, 0.25, 0.0282], ["H", "2e", 0.575, 0.25, 0.183], ["H", "2e", 0.6445, 0.25, 0.9859], ["H", "2e", 0.6677, 0.25, 0.4148], ["H", "2e", 0.8561, 0.25, 0.8578], ["H", "2e", 0.869, 0.25, 0.604], ["Zn", "2e", 0.2962, 0.25, 0.3276], ["Mo", "2e", 0.4971, 0.25, 0.6739], ["C", "2e", 0.0398, 0.25, 0.4927], ["C", "2e", 0.0787, 0.25, 0.914], ["C", "2e", 0.1879, 0.25, 0.0278], ["C", "2e", 0.6802, 0.25, 0.1718], ["C", "2e", 0.7185, 0.25, 0.0552], ["C", "2e", 0.7657, 0.25, 0.41], ["C", "2e", 0.7974, 0.25, 0.2851], ["C", "2e", 0.8771, 0.25, 0.0387], ["C", "2e", 0.8864, 0.25, 0.5134], ["C", "2e", 0.9236, 0.25, 0.9192], ["C", "2e", 0.9551, 0.25, 0.2733], ["C", "2e", 0.9949, 0.25, 0.1478], ["O", "2e", 0.3554, 0.25, 0.7659], ["O", "2e", 0.4066, 0.25, 0.5123], ["O", "4f", 0.3856, 0.5231, 0.2903]]}}, "measured": ["Measured at 120 K: a = 8.771 Å, b = 6.417 Å, c = 10.652 Å and β = 100.70° (Inorganic Chemistry, 1999; COD 4322274). The relaxed volume is 3.0% smaller. In the measured cell, the relaxed fractional coordinates put every atom but H within 0.12 Å of its measured place, and every H within 0.35 Å. A measured place of H is often rough, above all where it was found with X-rays, which hardly see H and put it too near the atom that it is bonded to."], "notes_on_the_results": {"notes": ["DFT reaches this structure both by itself and after a learned potential has taken the relaxation's first steps. No distortion of lower symmetry was looked for, except any that an order of spins or orbitals brings, so the crystal may be unstable against one.", "In a separate calculation of its elastic constants at 0 K, a strain lowered the structure's energy, so it came out mechanically unstable. These values are for it undistorted.", "Through its 2 N and 3 O, Zn shares corners with 3 Mo. Through its 4 O, Mo shares corners with 3 Zn. That count leaves out C.", "The strongest bonds, judged by their lengths, form chains, and the shortest contact between those is H–O at 2.25 Å. Between atoms other than H it is C–O at 3.11 Å.", "The formation energy is relative to N₂ molecules, H₂ molecules, hcp Zn, bcc Mo, graphite and O₂ molecules.", "No moments survive from a start with parallel spins.", "The band gap is indirect, from the zone-boundary point k = (0.5, 0, 0) to the zone-boundary point k = (0, 0, 0.5). The least direct gap lies at the zone-boundary point k = (0.5, 0, 0). Here k is in the reciprocal axes of the conventional cell."]}, "run_times": {"relaxation_and_ground_state": ["The learned potential PET-MAD, first guess at the structure, which DFT may not use (56 atoms): 47 s on 4 vCPUs (AMD EPYC).", "r²SCAN+rVV10 single point, 2 runs (56 atoms, 18 k-points, spin-polarised): 12 to 22 s each on 16 vCPUs (AMD EPYC).", "r²SCAN+rVV10 relaxation, 3 runs (56 atoms): from 21 s (72 k-points, 2 steps) to 30 s (18 k-points, 10 steps) on 16 vCPUs (AMD EPYC), summing to 73 s.", "r²SCAN+rVV10 single point with band energies, 2 runs (56 atoms, 18 k-points): 14 s (bands at 25 k-points) and 28 s (bands at 57 k-points) on 16 vCPUs (AMD EPYC).", "Together these used 43 vCPU-minutes."]}}